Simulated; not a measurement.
{"material": "amorphous Ge₃₃Ti₂₇Si₂₄Ta₁₆ oxide", "nominal_atomic_percent": {"Ge": 10.71, "O": 67.53, "Si": 7.79, "Ta": 5.19, "Ti": 8.77}, "how_its_cells_were_made": "The learned potential PET-MAD-S 1.6 cooled 6 melts of about 100 atoms (starting temperature 3200 to 4400 K) at 71 to 96 K/ps, with its pressure corrected to DFT's, to 45% of their starting temperature, and then to 300 K in a few ps. VASP, in r²SCAN+rVV10 without spin, then relaxed each glass's atoms and volume at 0 K. Springs kept the hot anions from pairing. So fast a quench leaves more disorder than a real glass has, and the composition may really crystallise or unmix.", "cell": "Number 5 of 6. One cell's values scatter about the glass's.", "atoms_in_the_cell": {"Ge": 10, "O": 69, "Si": 8, "Ta": 6, "Ti": 9}, "structure": {"method": "A learned potential's quench, last relaxed in r²SCAN+rVV10 by our DFT code.", "cubic_cell_side_angstrom": 11.322, "positions_angstrom": {"Ge": [[6.28, 5.63, 4.49], [0.58, 3.38, 3.09], [4.84, 0.83, 9.44], [7.84, 11.05, 2.62], [4.15, 7.75, 8.29], [3.54, 1.97, 1.58], [7.65, 3.28, 10.4], [10.19, 11.06, 5.57], [6.74, 4.01, 7.33], [6.28, 1.0, 0.94]], "O": [[4.61, 2.8, 4.67], [11.22, 8.33, 8.55], [6.32, 0.57, 2.73], [4.7, 3.26, 1.92], [0.78, 9.14, 11.1], [9.23, 0.75, 2.81], [5.74, 5.78, 1.27], [1.26, 6.05, 7.71], [5.7, 7.76, 8.99], [11.16, 10.83, 1.46], [10.29, 5.53, 4.27], [0.34, 3.26, 10.09], [7.89, 6.91, 10.33], [2.25, 2.45, 0.55], [7.89, 9.51, 3.4], [6.43, 10.16, 7.06], [3.92, 5.5, 10.78], [10.96, 1.11, 6.33], [8.32, 4.56, 0.11], [7.2, 9.75, 10.05], [3.9, 6.23, 7.47], [8.52, 0.21, 5.36], [8.19, 0.39, 8.17], [1.62, 1.84, 8.17], [2.37, 1.94, 5.36], [2.61, 4.13, 6.47], [0.57, 7.38, 2.68], [2.85, 8.46, 4.34], [5.14, 4.04, 8.09], [11.14, 4.51, 2.07], [6.91, 4.45, 3.36], [9.89, 5.45, 9.48], [11.28, 4.0, 7.27], [4.77, 7.9, 0.14], [8.74, 1.9, 10.35], [0.43, 3.54, 4.86], [2.36, 3.59, 3.01], [9.99, 10.66, 10.42], [3.99, 8.8, 6.83], [3.24, 6.58, 1.89], [7.69, 11.15, 0.8], [5.92, 3.72, 10.64], [4.49, 5.44, 4.47], [4.16, 10.64, 8.92], [3.74, 2.17, 9.77], [2.5, 4.34, 8.99], [7.21, 2.59, 6.42], [10.01, 6.51, 0.61], [7.82, 3.91, 8.71], [7.17, 2.53, 1.02], [3.24, 10.77, 5.69], [11.08, 10.79, 4.1], [10.16, 9.68, 6.6], [0.34, 1.72, 2.73], [5.51, 0.44, 5.45], [10.85, 7.16, 6.16], [8.92, 7.16, 2.89], [1.05, 0.4, 10.53], [5.42, 1.15, 7.78], [0.96, 6.18, 10.35], [7.11, 8.26, 1.29], [1.78, 5.79, 4.59], [3.33, 0.93, 2.98], [6.38, 0.95, 10.31], [1.36, 9.04, 6.48], [6.82, 5.34, 6.15], [6.52, 7.26, 3.87], [2.8, 8.16, 9.26], [4.55, 0.84, 0.62]], "Si": [[11.22, 8.5, 6.94], [0.11, 10.59, 11.21], [2.77, 9.21, 5.75], [4.35, 6.44, 0.71], [9.05, 5.89, 10.82], [2.66, 5.25, 7.66], [7.57, 8.0, 2.83], [10.8, 0.37, 2.76]], "Ta": [[3.24, 4.04, 4.64], [8.31, 0.06, 10.02], [6.56, 8.16, 10.73], [0.31, 4.87, 9.14], [7.14, 0.7, 6.56], [0.93, 2.42, 6.58]], "Ti": [[4.38, 4.02, 9.74], [6.28, 4.08, 1.69], [3.89, 1.07, 4.67], [0.05, 5.48, 5.56], [1.7, 2.03, 10.12], [1.12, 7.91, 9.82], [4.78, 10.69, 7.08], [2.2, 7.08, 3.31], [10.44, 6.27, 2.4]]}}, "density": {"method": "The volume that VASP's r²SCAN+rVV10 gave after the learned potential's quench.", "known_error": "It was 4% from the measured density (root mean square) in 45 oxide glasses and dense films.", "g_per_cm3": 4.09}, "thermal_conductivity": {"method": "Calculated by the harmonic theory of Allen and Feldman, in r²SCAN+rVV10 without spin, by our plane-wave PAW DFT code. That relaxed the cell's atoms again at its volume, to 0.003 eV/Å, and found its force constants by perturbation theory, at 500 eV and Γ. They were interpolated to 4×4×4 wavevectors, with the long-ranged forces of the Born charges. A mode's diffusivity sums its couplings to the others by the heat flux, and we gave that sum's delta function a Gaussian's standard deviation of 1.2 meV, which is four spacings of the lower half of the modes. The modes have Bose–Einstein statistics, and the structure is frozen at every temperature. Anharmonicity, the long free paths of sound waves, any electrons' heat and a film's interfaces are left out.", "known_error": "It usually reads low, and it failed its check on films. For about 55 bulk oxide glasses at room temperature, it gave a median 0.8 of the measured value, and 0.65 to 1.1 for eight in ten. About a quarter of those were measured as diffusivities, which we multiplied by our own heat capacities. For 19 oxide and nitride films the median was 0.8 too, but that range was 0.5 to 1.6, and it predicted the changes between one laboratory's films no better than assuming none. In–Zn and In–Ga–Zn oxides read 0.45 to 0.75, and no oxide of Hf or Zr could be checked. Other temperatures are nearly unchecked, and the cold values can be much lower still, as Si₃N₄'s was at 100 K.", "at_300_k_w_per_m_k": 0.647, "along_x_y_and_z_at_300_k_w_per_m_k": [0.59, 0.682, 0.668], "by_temperature_w_per_m_k": {"100 K": 0.357, "150 K": 0.472, "200 K": 0.549, "250 K": 0.605, "300 K": 0.647, "400 K": 0.704, "500 K": 0.739, "600 K": 0.761}}, "dielectric_response": {"method": "Perturbation theory in r²SCAN+rVV10 by our DFT code, on a shifted 2×2×2 mesh, with the ions' part from the harmonic modes at Γ. One soft mode can dominate that part in a cell.", "known_error": "These weren't themselves checked against measurements. In 356 oxide cells both constants were a median 2% above those of a method in VASP, whose static constant erred by about 25% against measured oxides. That one was 1.6 to 1.8 times too high for five of nine films with much La or Zr, and only 0.4 to 0.6 of the four highest measured constants, those of Nb₂O₅, SrTa₂O₆, LaLuO₃ and a bismuth borate.", "electronic_dielectric_constant": 3.24, "static_dielectric_constant": 8.79, "mean_born_charges_e": {"Ge": 3.59, "O": -2.0, "Si": 3.93, "Ta": 5.48, "Ti": 4.22}}, "run_times": ["r²SCAN+rVV10 relaxation, perturbation theory with a field and Allen–Feldman sums in our DFT code (102 atoms): 620 s on 16 vCPUs (AMD EPYC)."]}